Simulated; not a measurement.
{"formula": "SrAl12O19", "space_group": "P6_3/mmc", "property": "surface energy and band edges", "of": {"face": "(1 0 -1 1)", "terminations": ["Sr, with 2 O at 0.14 Å, 3 O (out of 5 O) at 0.28 Å, 3 Al (out of Al3O2) at 0.61 Å, 2 Al (out of Al2O2) at 0.84 Å, AlO4 (out of Al2O4) at 1.26 Å and 2 O at 1.48 Å beneath it as cut", "Al (out of Al2O4), with 2 O (out of Al2O2) at 0.44 Å, 2 O (out of Al3O2) at 0.73 Å, 2 O (out of 5 O) at 1.01 Å and 2 Al at 1.43 Å beneath it as cut"]}, "method": {"name": "r²SCAN on a slab", "program": "dft"}, "notes": ["The cut isn't flat, but goes round some atoms.", "The cut breaks 16.0 Al–O (1.75 to 2.20 Å) and 5.6 Sr–O (2.74 to 2.79 Å) bonds per nm², for the two new faces together.", "The slab's two sides differ, so its energy and stress are their means, and any pair of numbers is in the order of the terminations.", "The slab is bare and stoichiometric. A learned potential (PET-OMat) chose its cut.", "The remaining notes are on the crystal's structure and ground state.", "The gap in r²SCAN is typically 20 to 30% too narrow, by our tests."], "caution": "Some of these results are doubtful; see the notes after them.", "structure": {"cell": {"a": 5.572, "c": 21.923}, "sites": [["Sr", "2c", "1/3", "2/3", 0.25], ["Al", "2a", 0, 0, 0], ["Al", "2b", 0, 0, 0.25], ["Al", "4f", "1/3", "2/3", 0.5284], ["Al", "4f", "1/3", "2/3", 0.6906], ["Al", "12k", 0.1682, 0.3364, 0.1088], ["O", "4e", 0, 0, 0.1495], ["O", "4f", "1/3", "2/3", 0.0543], ["O", "6h", 0.8184, 0.6368, 0.25], ["O", "12k", 0.1548, 0.3096, 0.552], ["O", "12k", 0.4976, 0.9952, 0.1482]], "relaxed_in": "r²SCAN", "starting_structure": "a calculated one from the Materials Project", "slab": {"atoms": 320, "thickness_A": 23.6, "surface_cell": {"a": 5.57, "b": 22.62, "gamma": 82.9}}}, "values": {"mean_surface_energy_J_per_m2": null, "ionisation_energy_eV": null, "electron_affinity_eV": null}, "ground_state": {"method": "r²SCAN", "program": "dft", "energy_above_hull_meV_per_atom": 0, "magnetic_order": "none"}, "notes_on_the_results": {"notes": ["As cut, the slab has an electric field inside, from a polar cut or from charge that passes between its sides, and it wasn't relaxed. Another termination of this face needn't have one. Such a field tilts a slab's levels, and makes its energy depend on its thickness. So its figures are unreliable, and none is given as a value."], "on_the_method": {"known_error": "None applies, since it gives no value."}}, "run_times": {"this_property": ["The learned potential PET-OMat, first guess at the structure, which DFT may not use (64 atoms): 13 s on 4 vCPUs (AMD EPYC).", "The learned potential PET-OMat, screening and relaxations of candidate slabs, 10 runs: from 8 s (at most 128 atoms) to 16 min (at most 200 atoms, 4 faces) on 16 vCPUs, summing to 58 min.", "r²SCAN single point, 19 runs: from 20 s (64 atoms, 300 k-points) to 12 min (192 atoms, 30 k-points, cell with vacuum) on 16 vCPUs (AMD EPYC), summing to 57 min.", "r²SCAN single point, 5 runs (64 atoms): from 22 s (32 k-points) to 57 s (24 k-points) on 4 vCPUs (AMD EPYC), summing to 3.1 min.", "r²SCAN single point, 3 runs (320 atoms, 30 k-points, cell with vacuum): 15 to 53 min each on 32 vCPUs, summing to 1.7 h.", "r²SCAN relaxation in a fixed cell, 10 runs (cell with vacuum): from 56 s (192 atoms, 3 k-points, 7 steps) to 27 min (320 atoms, 14 k-points, 7 steps) on 16 vCPUs (AMD EPYC), summing to 62 min.", "r²SCAN single point with band energies, 3 runs (320 atoms, bands at 13 k-points, cell with vacuum): from 4.4 min (4 k-points) to 14 min (30 k-points) on 16 vCPUs (AMD EPYC), summing to 24 min.", "r²SCAN single point with band energies (64 atoms, 16 k-points, bands at 1 k-point): 12 s on 4 vCPUs (AMD EPYC).", "r²SCAN single point with band energies (320 atoms, 30 k-points, bands at 12 k-points, cell with vacuum): 29 min on 32 vCPUs (Intel Xeon).", "HSE06 single point (64 atoms, 16 k-points): 36 s on 16 vCPUs (AMD EPYC).", "HSE06 single point, 4 runs (192 atoms, cell with vacuum): from 2.2 h to 6.4 h (both of those: 3 k-points) on 32 vCPUs (Intel Xeon), summing to 17 h.", "Together these used 658 vCPU-hours.", "These runs were for 6 cuts of its faces together."]}}